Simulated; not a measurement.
{"formula": "La2Ni7", "space_group": "R-3m", "property": "surface energy and work function", "of": {"face": "(0 1 -1 2)", "terminations": ["La, with 2 Ni at 0.43 Å beneath it as cut", "2 Ni, with LaNi2 at 0.28 Å beneath it as cut"]}, "method": {"name": "r²SCAN on a slab", "program": "dft", "known_error": "In our r²SCAN tests on four faces of Fe and Ni, work functions were 0.25 to 1.0 eV too low, and Fe's mean surface energy matched measurement; other magnets' are untested."}, "notes": ["The slab was started in the crystal's magnetic order, and no other was tried at the face.", "The surface stress is rough: in our test on one face of a metal, it went from 0.8 to 1.9 N/m with the mesh and the thickness.", "The moments are sizes, for each element's outermost atoms, however deep those lie. Each is within a sphere whose radius is about 0.4 of its atom's shortest bond, so a change in that bond at the face changes the value by that alone.", "The slab's two sides differ, so its energy and stress are their means, and any pair of numbers is in the order of the terminations.", "The slab is bare and stoichiometric. A learned potential (PET-OMat) chose its cut and starting positions, from which r²SCAN relaxed it, with its middle held. A reconstruction may have been missed, and no other thickness was tried.", "The remaining notes are on the crystal's structure and ground state.", "r²SCAN can give a metal moments that are too large, or that the real one lacks, and can choose the wrong order."], "caution": "Some of these results are doubtful; see the notes after them.", "values": {"mean_surface_energy_J_per_m2": 1.57, "work_function_eV": [2.93, 3.48], "mean_tensile_surface_stress_averaged_over_directions_N_per_m": 1.9, "outer_atoms_move_out_from_slab_middle_A": [{"La": -0.16}, {"Ni": {"least": -0.28, "greatest": -0.13}}], "moment_within_spheres_of_topmost_atoms_μB": [{"Ni": 0.1}, {"Ni": {"least": 0.3, "greatest": 0.78}}], "their_moment_within_spheres_in_the_crystal_μB": [{"Ni": {"least": 0.06, "greatest": 0.46}}, {"Ni": 0.23}]}, "structure": {"cell": {"a": 4.991, "c": 36.709}, "sites": [["La", "6c", 0, 0, 0.3539], ["La", "6c", 0, 0, 0.4494], ["Ni", "3a", 0, 0, 0], ["Ni", "6c", 0, 0, 0.1129], ["Ni", "6c", 0, 0, 0.2211], ["Ni", "9d", 0.5, 0, 0.5], ["Ni", "18h", 0.166, 0.834, 0.9413]], "relaxed_in": "r²SCAN", "starting_structure": "a calculated one from the Materials Project", "slab": {"atoms": 54, "thickness_A": 12.6, "surface_cell": {"a": 4.99, "b": 12.57, "gamma": 90.0}}}, "ground_state": {"method": "r²SCAN", "program": "dft", "energy_above_hull_meV_per_atom": 0, "magnetic_order": "ferromagnetic", "kind_of_order_is_decided_in_this_method": false}, "notes_on_the_results": {"notes": ["Relaxing forms new La–Ni bonds of 2.66 Å in place of severed ones.", "It moves La atoms by up to 3.3 Å, so the values are of a face that has rearranged, and may no longer end as it was cut.", "The cut breaks 36.7 La–Ni (2.86 to 3.26 Å), 23.9 Ni–Ni (2.45 to 2.88 Å) and 3.2 La–La (3.25 to 3.50 Å) bonds per nm², for the two new faces together.", "Another cut of this face gives 1.62 J/m², as the mean of its two sides.", "The remaining notes are on the crystal's structure and ground state.", "The magnetic order is undecided, since the lowest states are too close to rank with confidence."]}, "run_times": {"this_property": ["The learned potential PET-OMat, first guess at the structure, which DFT may not use (18 atoms): 11 s on 4 vCPUs (AMD EPYC).", "The learned potential PET-OMat, screening and relaxations of candidate slabs, 3 runs (at most 96 atoms): from 45 s (1 face) to 5.1 min (12 faces) on 16 vCPUs, summing to 6.7 min.", "r²SCAN relaxation in a fixed cell (18 atoms, 64 k-points, spin-polarised, cell with vacuum, 4 steps): 2.9 min on 4 vCPUs (Intel Xeon Platinum 8375C).", "r²SCAN relaxation in a fixed cell (36 atoms, 40 k-points, spin-polarised, cell with vacuum, 5 steps): 8 s on one H100 GPU.", "r²SCAN relaxation in a fixed cell, 4 runs (54 atoms, 24 k-points, spin-polarised, cell with vacuum): from 3.5 min (5 steps) to 21 min (11 steps) on 16 vCPUs, summing to 37 min.", "r²SCAN single point, 2 runs (18 atoms, spin-polarised): 2.4 min (121 k-points, cell with vacuum) and 5.9 min (726 k-points) on 4 vCPUs (Intel Xeon 6975P-C).", "r²SCAN single point, 8 runs (spin-polarised): from 2.1 min (36 atoms, 77 k-points, cell with vacuum) to 35 min (54 atoms, 55 k-points, cell with vacuum) on 16 vCPUs, summing to 1.7 h.", "Together these used 39 vCPU-hours and 8 s of an H100.", "These runs were for 6 cuts of its faces together."]}}